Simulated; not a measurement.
{"formula": "Sr2NpTiO6", "space_group": "C2/m", "property": "effective masses", "method": {"name": "r²SCAN without spin–orbit coupling or phonons, as the bare bands' conductivity masses, averaged over each edge's carriers at 300 K", "program": "The DFT code and BoltzTraP2 26.3.1"}, "notes": ["A carrier's mass is the harmonic mean over directions.", "The distance to the next band is the least at one k-point, among the states within 0.1 eV of the edge.", "The moments are held in their order, which a real crystal may have lost at 300 K. Another order, even of nearly the same energy, can halve or double a heavy mass.", "Values are capped at 50 mₑ. A heavier mass is only rough, and the interpolation's noise can make it far too light.", "In reality an actinide's 5f bands are much changed by spin–orbit coupling and by correlation, which are left out, so the figures for any edge that is made of them are only a rough guide.", "The remaining notes are on the crystal's structure and ground state.", "A partly filled 5f shell has several states in r²SCAN, and a calculation can end in one that is up to 0.1 eV per atom above the lowest, with another gap and another ranking of the magnetic orders. An order of the 5f electrons can distort a crystal far more here than it really does: in our tests it strained a cubic one by 3.5%.", "The ground state's moments on neptunium are the spins alone, without the orbital moments that spin–orbit coupling brings. The real moments on neptunium, and their order, may be quite different, or they may vanish.", "r²SCAN puts the filled 5f levels of neptunium too high and the empty ones too low, so the real gap may be much wider than r²SCAN's, as it was by 1.5 to 2 eV in our tests of three dioxides.", "With spin–orbit coupling a gap in r²SCAN is usually too narrow, so it needn't be nearer the real one than the gap without.", "r²SCAN can choose the wrong magnetic order, or give one to a crystal that really has none."], "caution": "Some of these results are doubtful; see the notes after them.", "structure": {"cell": {"a": 9.98, "b": 5.8, "c": 5.855, "beta": 125.01}, "sites": [["Sr", "4i", 0.2472, 0, 0.7357], ["Np", "2a", 0, 0, 0], ["Ti", "2d", 0, 0.5, 0.5], ["O", "4i", 0.2654, 0, 0.1825], ["O", "8j", 0.0462, 0.2619, 0.3126]], "relaxed_in": "r²SCAN", "starting_structure": "a calculated one from the Open Quantum Materials Database"}, "values": {"electron_mass_mₑ": 2.5, "electron_masses_by_direction_mₑ": {"along b": 1.5, "along c": 2.0, "normal to the bc plane": 24}, "electron_density_of_states_mass_mₑ": 3.8, "effective_density_of_conduction_states_at_300_K_per_cm3": 1.9e+20, "distance_to_the_next_conduction_band_of_its_spin_eV": 0.04, "hole_mass_mₑ": 9.5, "hole_masses_by_direction_mₑ": {"along b": 5.3, "at 19° from the normal to the ab plane": 8.1, "at 19° from a": "over 50"}, "hole_density_of_states_mass_mₑ": 14, "effective_density_of_valence_states_at_300_K_per_cm3": 1.3e+21, "distance_to_the_next_valence_band_of_its_spin_eV": 0.01}, "ground_state": {"method": "r²SCAN", "program": "dft", "energy_above_hull_meV_per_atom": 53, "magnetic_order": "antiferromagnetic"}, "notes_on_the_results": {"notes": ["Holes: 5.29 mₑ along b, 8.13 at 19° from the normal to the ab plane and 400 at 19° from a, with a harmonic mean of 9.54. Their density-of-states mass, with all bands and valleys, is 14.0 mₑ. At the edge's own wavevector, the next band of its spin lies 0.17 eV lower. Among the states within 0.1 eV of the edge, that vertical distance falls to about 0.01 eV.", "The gap of these bands, 1.36 eV, is well under HSE06's, 2.92, so their edges may be other states than the real ones, or have other shapes.", "The magnetic cell is twice as large as the crystal's primitive cell. That folds the bands, so the next band can be the same one, brought from another wavevector.", "The remaining notes are on the crystal's structure and ground state.", "The crystal's relaxation began in space group P-1 with 10 atoms in the primitive cell, and ended within 0.03 Å of the higher symmetry of space group C2/m."], "on_the_method": {"known_error": "We have no test on magnets or on bands as narrow as its holes', whose masses depend strongly on the functional, and whose real carriers often hop as small polarons."}}, "run_times": {"this_property": ["r²SCAN single point with band energies, 5 runs (20 atoms, 192 k-points, spin-polarised): from 98 s (bands at 302 k-points) to 8.7 min (bands at 320 k-points) on 16 vCPUs, summing to 23 min.", "BoltzTraP2, band interpolation and Boltzmann transport (20 atoms, 20 bands, 624 irreducible k-points): 16 s on 4 vCPUs (AMD EPYC).", "Together these used 6.1 vCPU-hours."]}}